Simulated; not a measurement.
{"formula": "BaAgPuTe3", "space_group": "Cmcm", "property": "magnetic ground state among collinear orders", "method": {"name": "r²SCAN+rVV10", "program": "our DFT code", "known_error": "On compounds of Ce, Yb and the actinides in our tests, it told rightly whether a magnet has a net moment or is an antiferromagnet in 29 of 41, and gave moments to 30 of 43 that have no magnetic order."}, "notes": ["The moments are spins alone, and a site's is that within a sphere whose radius is about 0.4 of its atom's shortest bond.", "A label such as Te1 counts that element's sites, in the structure's order.", "The values with spin–orbit coupling rest on a further run, with no atom moved and the spins started along c. All the others leave it out. A small change in an actinide's spin doesn't show that the coupling matters little.", "A partly filled 5f shell has several states in r²SCAN, and a calculation can end in one that is up to 0.1 eV per atom above the lowest, with another gap and another ranking of the magnetic orders.", "The moments on plutonium are the spins alone, without the orbital moment, which opposes the spin and is usually as large or larger. The real moments on plutonium, and their order, may be quite different, or they may vanish. With five 5f electrons plutonium's real moment is about 1 μB at most, and with six it is zero, so a larger spin here doesn't mean a larger real moment."], "caution": "Some of these results are doubtful; see the notes after them.", "values": {"magnetic_order": "ferromagnetic", "kind_of_order_is_decided_in_this_method": false, "net_moment_μB_per_formula_unit": 5.0, "magnetisation_T": 0.3, "site_moments_μB": {"Pu": 4.97, "Te1": -0.05, "Te2": -0.05}, "with_spin_orbit": {"sizes_of_spin_moments_μB": {"Pu": 4.8}, "net_spin_moment_μB_per_formula_unit": 4.87}, "without_it_on_the_same_k_points": {"sizes_of_spin_moments_μB": {"Pu": 4.97}, "net_spin_moment_μB_per_formula_unit": 5.0}, "list_of_orders": [{"order": "spins opposed in none of the Pu–Pu pairs at 4.55 Å, none at 5.75 Å and all at 7.87 Å", "energy_meV_per_magnetic_atom": -0.1}, {"order": "parallel spins", "energy_meV_per_magnetic_atom": 0}, {"order": "spins opposed in none of the Pu–Pu pairs at 4.55 Å, half at 5.75 Å and all at 7.87 Å", "energy_meV_per_magnetic_atom": 2.5}, {"order": "spins opposed in none of the Pu–Pu pairs at 4.55 Å, half at 5.75 Å and none at 7.87 Å", "energy_meV_per_magnetic_atom": 2.5}, {"order": "spins opposed in all of the Pu–Pu pairs at 4.55 Å, none at 5.75 Å and half at 7.87 Å", "energy_meV_per_magnetic_atom": 8.2}]}, "structure": {"cell": {"a": 4.545, "b": 15.076, "c": 11.506}, "sites": [["Ag", "4c", 0, 0.4696, 0.25], ["Ba", "4c", 0, 0.7544, 0.25], ["Pu", "4a", 0, 0, 0], ["Te", "4c", 0, 0.0813, 0.25], ["Te", "8f", 0, 0.3597, 0.0544]], "relaxed_in": "r²SCAN+rVV10", "starting_structure": "a calculated one from the Alexandria database"}, "ground_state": {"method": "r²SCAN+rVV10", "program": "our DFT code", "energy_above_hull_meV_per_atom": 0}, "repeats": [{"of": "relaxation and ground state", "report": ["VASP relaxed BaAgPuTe₃ again in r²SCAN+rVV10, from our DFT code's structure but with its own starting spins, with VASP's own PAW files and energies of the elements. Our DFT code's values are in brackets.", "It has space group Cmcm, with a = 4.547 Å (4.545 Å), b = 15.108 Å (15.076 Å), c = 11.505 Å (11.506 Å), and no atom shifted by more than 0.005 Å within the cell.", "Formation energy: −1.365 eV per atom (−1.378).", "Volume: 32.93 Å³ per atom (32.85).", "Gap: 0.21 eV (0.22).", "Net moment: 5.00 μB per formula unit (5.00).", "Largest site moment: 4.95 μB (4.97).", "Magnetism: ferromagnetic, with a net moment of 5.00 μB per formula unit (μ₀M = 0.295 T). The moments within atomic spheres, whose radii are about 0.4 of each atom's shortest bond and so grow with it, are Pu 4.95, Te1 −0.05, Te2 −0.05 μB.", "This is the lowest state found from ten collinear starts. On the structure relaxed from parallel spins, rougher runs with fewer k-points give the states these energies in meV per Pu, by the share of Pu–Pu pairs that are opposed: parallel, 0; half at 4.55 Å, none at 5.75 Å and 1/4 at 7.89 Å, +3.9; all at 4.55 Å, none at 5.75 Å and half at 7.89 Å, +6.6; none at 4.55 Å, none at 5.75 Å and all at 7.89 Å, +8.3. An order that turns over less often, as with two layers up and two down, or unevenly, as with one spin in four, lies closer to parallel spins, at +4.1 meV per Pu with the full k-points, but isn't counted as the best other state. The list leaves out further states, from +25 up."], "run_times": {"this_calculation": ["VASP, r²SCAN+rVV10 single point, 3 runs (12 atoms, spin-polarised, light settings): from 61 min to 70 min (both of those: 48 k-points) on 4 vCPUs (AMD EPYC), summing to 3.2 h.", "VASP, r²SCAN+rVV10 single point, 13 runs (spin-polarised): from 16 min (12 atoms, 48 k-points, light settings) to 2.4 h (24 atoms, 24 k-points, light settings) on 16 vCPUs, summing to 14 h.", "VASP, r²SCAN+rVV10 single point, 2 runs (48 atoms, 32 k-points, spin-polarised): 4.5 h (light settings) and 6.5 h on 32 vCPUs (AMD EPYC).", "The learned potential PET-OMat, finite-difference Hessian to precondition DFT's relaxation, 3 runs: from 9 s (12 atoms) to 10 s (24 atoms) on 4 vCPUs, summing to 29 s.", "VASP, r²SCAN+rVV10 relaxation, 2 runs (spin-polarised, 6 steps): 46 min (12 atoms, 24 k-points) and 2.6 h (24 atoms, 12 k-points) on 16 vCPUs.", "VASP, r²SCAN+rVV10 relaxation (12 atoms, 144 k-points, spin-polarised, 3 steps): 45 min on 32 vCPUs (AMD EPYC).", "VASP, r²SCAN+rVV10 single point, unfinished, 2 runs (24 atoms, 64 k-points, spin-polarised): 6.0 h each on 16 vCPUs.", "VASP, r²SCAN+rVV10 single point with band energies (12 atoms, 128 k-points, bands at 111 k-points, spin-polarised): 51 min on 16 vCPUs (AMD EPYC).", "Together these used 871 vCPU-hours."]}}], "notes_on_the_results": {"notes": ["By their coarse meshes of k-points, the list's energies can be several meV off.", "The magnetic order is undecided, since the lowest states are too close to rank with confidence. One of them has opposed spins and no net moment, and the values are for another.", "This is the lowest state found from ten collinear starts. The list's distances and energies, per Pu, are from rougher runs with fewer k-points, on the structure relaxed from parallel spins. With the full k-points, and relaxed only where that promised a gain, the best other state lies within 0.1 meV per Pu of it. The gap depends on the order: in r²SCAN+rVV10 and on the same k-points, another state, with opposed spins and no net moment, has a gap that is 0.12 eV wider. In the rougher runs, an opposed order at +2.5 meV per Pu has a gap in r²SCAN+rVV10 that is 0.25 eV wider than parallel spins'. The list leaves out further states, from +3.8 up.", "In r²SCAN+rVV10, a gap as narrow as this crystal's is often half the real one, or less."]}}